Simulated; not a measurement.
{"formula": "ErSb", "space_group": "Fm-3m", "property": "orbital make-up of the electronic states", "method": {"name": "r²SCAN+rVV10, with Löwdin's projections of the states", "program": "our DFT code", "known_error": "In our tests on 61 crystals, our DFT code and VASP agreed within 0.05 eV on a centre and 1 point on a share nine times in ten, but another choice of orbitals often changes a share by 10 to 60% of itself, and typically moves a centre by 0.1 eV, or by 0.3 for an early metal's d and 0.7 for a metal's p."}, "notes": ["Our DFT code projects the states on free atoms' orbitals, made orthogonal by Löwdin's method, and our own script averages over energy, so counts and shares are approximate.", "A shell's centre is the mean energy of the middle 80% of its filled states, over all its element's atoms, and its marks are the means around their 10% and 90% points. Its count includes its share of the bonds, so a formally empty shell has one too.", "Energies are from the Fermi level, and states are counted down to −17 eV. A shell may have gaps between its marks, so its centre is a mean and needn't be a level. Weight in a distant band can pull a mark far out, and the centre too.", "Densities of states are of both spins, and are converged to about 5%, except beside narrow peaks and in dips. Those at the Fermi level are averaged over about 0.1 eV, so beside a steep edge they take in its tail.", "The rest of the states lies in shells that aren't named, such as most elements' outer s, or in no orbital, as between the atoms. Most metals' empty p shells aren't projected on, so their neighbours' counts and shares take in part of that weight.", "The d shell of Er is wide enough to take in part of the neighbours' states, so its weight in the filled states and at the Fermi level can be too high.", "These states are calculated without spin–orbit coupling, which would split Sb 5p.", "The remaining notes are on the crystal's structure and ground state.", "Er is calculated as trivalent, with its 4f electrons held in the core, so their moment and levels are left out. Its PAW file is pslibrary's, regenerated with an added f projector that was set by agreement with VASP.", "The ground state's values with spin–orbit coupling are our DFT code's without it, plus the changes that VASP finds in r²SCAN, since our DFT code can't add it with our PAW files that hold 4f electrons in the core."], "structure": {"cell": {"a": 6.107}, "sites": [["Er", "4a", 0, 0, 0], ["Sb", "4b", 0.5, 0.5, 0.5]], "relaxed_in": "r²SCAN+rVV10", "starting_structure": "a measured one from the Crystallography Open Database"}, "values": {"filled_shells": {"Er 5d": {"electrons_per_atom": 2.0, "centre_eV": null, "lower_mark_eV": null, "upper_mark_eV": -1.2}, "Sb 5s": {"electrons_per_atom": 1.5, "centre_eV": -9.24, "lower_mark_eV": -9.9, "upper_mark_eV": -8.2}, "Sb 5p": {"electrons_per_atom": 3.9, "centre_eV": -2.37, "lower_mark_eV": -3.9, "upper_mark_eV": -1.2}}, "states_at_the_fermi_level_per_eV_per_atom": 0.11, "mean_states_per_eV_per_atom_in_ranges_from_the_fermi_level": {"−1.5 to 0 eV": 0.35, "−0.3 to 0 eV": 0.1, "0 to 0.3 eV": 0.12, "0 to 1.5 eV": 0.25}, "shares_at_the_fermi_level_percent": {"Er 5d": 58, "Sb 5p": 39, "the rest": 3}, "states_at_the_fermi_level_per_eV_per_atom_of_its_element": {"Er 5d": 0.13, "Sb 5s": 0.0, "Sb 5p": 0.088}}, "ground_state": {"method": "r²SCAN+rVV10", "program": "our DFT code", "energy_above_hull_meV_per_atom": 0, "magnetic_order_without_4f_moments": "none"}, "notes_on_the_results": {"notes": ["Part of Er 5d lies far down, among the s bands, which pull its lower mark down to −8.2 eV, and can pull its centre too, which comes out at −2.74 eV, so neither is given as a value.", "Within 1.5 eV of the Fermi level the density of states, per eV and atom and averaged over about 0.1 eV, is highest (0.92) at the lower end of that range. Within 1.5 eV of the Fermi level it is lowest (0.10) at −0.25 eV."]}, "run_times": {"this_property": ["Our DFT code, r²SCAN+rVV10 single point with density of states (2 atoms, 10×10×10 k-mesh, 19×19×19 k-mesh for the density of states): 10 s on 4 vCPUs (AMD EPYC)."]}}